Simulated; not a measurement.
{"subject": "Diffusion of one Ru adatom on two layers of pseudomorphic Cu on Rh(111)", "series": ["Adatoms on two layers of pseudomorphic Cu on Rh(111), in which the adatom changes", "Ru adatoms on Rh(111), with a pseudomorphic cap beneath them, in which the cap changes"], "substrate": "The cell has Cu₃₂Rh₄₈ and one adatom, in 10.69 × 10.69 Å at 60°, and is 24.1 Å high. It was cut from the fcc crystal (a = 3.780 Å in PBEsol), with close-packed rows along x, and its lowest 32 atoms are held. The added element's arrangement is a chosen model, begun on the sites that continue the metal's own stacking, and wasn't compared with others, such as mixed, clustered or misfitted ones. The clean slab was relaxed in each semilocal method, also from one random shake, which found nothing lower by over 0.02 eV. No other reconstruction was tried, whatever the real face does.", "method": {"PBEsol": "Plane-wave PAW in the DFT code, with a cutoff of 420 eV (the middle of a smooth one), 3 × 3 k-points centred on Γ, Gaussian smearing of 0.15 eV extrapolated to zero, and a dipole correction. Spin is collinear, with a free moment. Each site and saddle is converged to 0.03 eV/Å on DFT's own forces, and each saddle's DFT curvature along its path is negative or nearly zero, unless a doubt says otherwise. Forces had an SCF tolerance of 1e-6 eV an atom, which is looser than the default. Each energy had the default, and the program's search for lower electronic states. In a magnetic slab that search keeps the order of the slab's moments.", "r²SCAN+rVV10": "Converged in the same way at its own lattice constant (+0.2%), with a cutoff of 450 eV. It had a search of its own, from PBEsol's paths. Its search took in a site that another search had found, and that proved lower in this method.", "RPBE": "Converged in the same way at its own lattice constant (+1.9%), with a cutoff of 420 eV. PBEsol's points didn't give its barriers, so it had a search of its own, from those paths.", "search": "The learned potential PET-MAD-S v1.6.0, corrected to this case's 19 PBEsol points, proposed the structures. From 6 unlike places it found 2 sites and traced 2 paths between sites, and 2 exchanges with one surface atom, of which DFT followed the lowest if it came within about 0.6 eV of the hops. Every energy here is DFT's, but which sites a saddle joins, and the stability of each point in other directions, rest on that corrected potential.", "left_out": "The energies have no zero-point or thermal part, and no spin–orbit coupling. The cell is neutral, and the surface has no defects but those named."}, "known_errors": ["No measurement on a strained, capped, alloyed or partly covered metal was compared. Against 87 measured barriers on flat faces, mostly of metals, r²SCAN+rVV10's median error is 26% (0.08 eV), more often too high than too low, which misses our mark of 20%. Between cases that share an adatom or a substrate and differ by over 0.1 eV, it has the right order in 169 of 186 pairs, with a mean error of 47% of the mean difference. The measurements have errors too, and those of different laboratories sometimes differ severalfold. On the 67 that all three have, the median errors are 25% in r²SCAN+rVV10, 26% in PBEsol and 19% in RPBE.", "Against 26 measured adsorption energies of metal atoms, nearly all on metals, r²SCAN+rVV10's median error is 26% (0.53 eV; always guessing the measured median gives 15%), and it binds too strongly in 21. That misses our mark of 10%.", "A harder search from other starts, begun on another potential, was made for 24 random cases of this sort. It changed none of 31 barriers by over 0.03 eV, and 2 more had a value in only one of the searches. Rearranged structures are only met by chance, and it met one over 0.1 eV below the usual search's lowest in 1 of those cases. In one its lowest site was 1.6 eV (20%) higher.", "In 15 random cases on flat metals, two more layers with a finer k-mesh and more vacuum changed barriers by a mean of 0.01 eV (2% of their mean size) and at most 0.03 eV, and adsorption energies by a mean of 0.04 eV (1% or less of their mean size) and at most 0.14 eV. In 1 case the larger cell gave no barrier. In one more the two cells' lowest sites were unlike structures, 2.8 eV apart.", "In 11 random cases on flat metals, a wider cell changed barriers by a mean of 0.01 eV (3% of their mean size) and at most 0.07 eV, and adsorption energies by a mean of 0.04 eV (1% of their mean size) and at most 0.11 eV. In one more the two cells' lowest sites were unlike structures, 1.1 eV apart."], "meanings": "An adsorption energy is from the clean slab and the free atom, and is negative where the atom binds. A barrier for hopping is the highest saddle on the lowest route that was found from the adatom's lowest site to a copy of it, less that site's energy. A structure counts as rearranged, and not as a site, if an atom of the slab has left its place, or if the adatom lies over 2 Å below where it would touch the slab from above (by covalent radii). In an exchange the adatom takes a surface atom's place, and that atom becomes the adatom. Its barrier also counts from the lowest site.", "doubts": ["Some of these results are doubtful; see the notes after them."], "energies_eV": {"barrier for hopping, in the easiest direction": {"PBEsol": 0.212, "r²SCAN+rVV10": 0.07, "RPBE": 0.032}, "barrier for exchange with a surface atom": {"PBEsol": 0.232, "r²SCAN+rVV10": 0.406, "RPBE": 0.45}, "adsorption energy": {"PBEsol": -4.277, "r²SCAN+rVV10": -3.609, "RPBE": -2.843}, "energy after an exchange, from the adatom's lowest site": {"PBEsol": -1.326}}, "agreement_between_methods": ["The barrier for hopping spans 0.180 eV among these 3 methods, or 172% of their mean size.", "The adsorption energy spans 1.434 eV among these 3 methods, or 40% of their mean size.", "Of the easiest hop and exchange, the easiest hop is lower in PBEsol, r²SCAN+rVV10 and RPBE.", "They agree on the sign of each energy that more than one of them gives."], "rates_per_second": {"about": "At 25, 100, 250 and 400 °C, for crossing one copy of that saddle from the site that its barrier counts from, by transition-state theory with no tunnelling or recrossing. The prefactors haven't been checked against measurements, and an error of 0.1 eV in a barrier changes a rate 49-fold at 25 °C and 5.6-fold at 400 °C.", "hopping, in the easiest direction": {"prefactor": "6.2e12, 7.8e12, 1.1e13, 1.4e13 (assumed to be kT/h, so these rates may be tenfold off or more)", "note": "The barrier is under 3 kT from 25 °C in r²SCAN+rVV10 and RPBE. The motion is then no longer by separate hops, and the rate is only a scale.", "PBEsol": "1.6e9, 1.1e10, 9.9e10, 3.6e11", "r²SCAN+rVV10": "4.1e11, 8.8e11, 2.3e12, 4.2e12", "RPBE": "1.8e12, 2.9e12, 5.4e12, 8.1e12", "fastest_over_slowest": "1.1e3, 2.7e2, 54, 22"}, "exchange with a surface atom": {"prefactor": "6.2e12, 7.8e12, 1.1e13, 1.4e13 (assumed to be kT/h, so these rates may be tenfold off or more)", "PBEsol": "7.4e8, 5.7e9, 6.3e10, 2.6e11", "r²SCAN+rVV10": "8.5e5, 2.6e7, 1.3e9, 1.3e10", "RPBE": "1.5e5, 6.5e6, 5.0e8, 6.0e9", "fastest_over_slowest": "4.8e3, 8.8e2, 1.3e2, 43"}}, "routes_in_PBEsol": {"barrier for hopping, in the easiest direction": "Routes of this height span the whole plane. On the corrected potential one of them has 2 moves, of 1.7 and 1.6 Å, and advances by (2.7, 0.0) Å.", "barrier for exchange with a surface atom": "On the corrected potential the Cu atom that is pushed out ends 2.7 Å from where the adatom was."}, "sites_and_saddles_in_PBEsol": {"lowest site": {"place": "an hcp hollow (above an atom of the second layer)", "nearest_neighbours_A": "3 Cu at 2.31, 1 Cu at 2.70", "height_over_the_clean_slab's_outermost_atom_A": 1.03, "most_displaced_atom_of_the_slab": "Cu, by 0.52 Å", "adatom's_Bader_charge_e": -0.08, "adatom's_Hirshfeld_moment_muB": 1.49, "cell's_moment_muB": 1.97, "change_in_the_work_function_eV": -0.1, "atoms_around_the_adatom_A": "Ru 0.00 0.00 0.00; Cu 1.78 1.03 -1.05; Cu 0.00 -2.06 -1.05; Cu -1.79 1.03 -1.05; Cu 0.00 0.00 -2.70; Cu 0.00 2.93 -0.99; Cu 2.54 -1.47 -0.99; Cu -2.55 -1.47 -0.99; Cu 1.34 2.36 -2.98; Cu -1.34 2.36 -2.98; Cu 2.72 -0.02 -2.98; Cu 1.37 -2.35 -2.98; Cu -1.38 -2.35 -2.98; Cu -2.72 -0.02 -2.98"}, "saddle of the hop": {"energy_over_the_lowest_site_eV": 0.212, "place": "an fcc hollow (above no atom of the second layer)", "nearest_neighbours_A": "2 Cu at 2.36, 1 Cu at 2.38", "height_over_the_clean_slab's_outermost_atom_A": 1.59, "most_displaced_atom_of_the_slab": "Cu, by 0.22 Å", "adatom's_Bader_charge_e": -0.04, "adatom's_Hirshfeld_moment_muB": 1.96, "cell's_moment_muB": 2.06, "change_in_the_work_function_eV": -0.23, "adatom's_rough_share_of_the_motion_along_the_path": 0.45, "atoms_around_the_adatom_A": "Ru 0.00 0.00 0.00; Cu 1.48 -0.91 -1.60; Cu -0.05 1.74 -1.60; Cu -1.54 -0.88 -1.58; Cu 2.56 1.48 -1.53; Cu -0.04 -3.04 -1.54; Cu -2.66 1.49 -1.54; Cu 1.28 0.74 -3.50; Cu -0.04 -1.54 -3.50; Cu -1.36 0.75 -3.50"}, "saddle of the exchange": {"energy_over_the_lowest_site_eV": 0.232, "nearest_neighbours_A": "1 Cu at 2.25, 2 Cu at 2.32, 1 Cu at 2.42", "height_over_the_clean_slab's_outermost_atom_A": 0.46, "most_displaced_atom_of_the_slab": "Cu, by 1.21 Å, with its neighbours 2 Cu at 2.20, 1 Ru at 2.25, 2 Cu at 2.44 Å", "adatom's_Bader_charge_e": -0.13, "adatom's_Hirshfeld_moment_muB": 0.69, "cell's_moment_muB": 0.93, "change_in_the_work_function_eV": 0.12, "adatom's_rough_share_of_the_motion_along_the_path": 0.49, "atoms_around_the_adatom_A": "Ru 0.00 0.00 0.00; Cu 0.00 -2.22 -0.35; Cu 1.73 1.49 -0.45; Cu -1.73 1.49 -0.45; Cu 0.00 0.60 -2.34; Cu -2.58 -0.98 -0.38; Cu 2.58 -0.98 -0.38; Cu 1.33 -1.76 -2.34; Cu -1.33 -1.77 -2.34; Cu 0.00 3.52 -0.45; Cu -2.72 0.49 -2.39; Cu 2.72 0.49 -2.39; Cu -1.77 -3.52 -0.39; Cu 1.78 -3.52 -0.39; Cu -1.34 2.85 -2.41; Cu 1.34 2.85 -2.41"}, "end of the exchange": {"energy_over_the_lowest_site_eV": -1.326, "nearest_neighbours_A": "1 Cu at 2.40, 3 Cu at 2.51, 2 Cu at 2.61, 2 Cu at 2.64, 2 Cu at 2.73", "height_over_the_clean_slab's_outermost_atom_A": 0.03, "most_displaced_atom_of_the_slab": "Cu, by 2.39 Å, with its neighbours 2 Cu at 2.38, 1 Ru at 2.40 Å", "place": "in the place of the atom that it pushed out", "adatom's_Bader_charge_e": -0.2, "adatom's_Hirshfeld_moment_muB": 0.0, "change_in_the_work_function_eV": -0.13, "atoms_around_the_adatom_A": "Ru 0.00 0.00 0.00; Cu -1.37 -0.79 1.80; Cu 1.31 -0.81 -1.97; Cu -0.05 1.54 -1.97; Cu -1.37 -0.79 -1.95; Cu 2.61 -0.03 0.00; Cu 1.28 2.27 0.00; Cu -1.35 2.26 0.02; Cu 1.28 -2.30 0.02; Cu -2.73 0.01 0.01; Cu -1.36 -2.37 0.01; Cu 2.62 1.51 -1.94; Cu -2.71 1.52 -1.94; Cu -0.04 -3.11 -1.94"}}, "in_the_other_searches": {"r²SCAN+rVV10": {"lowest site": {"place": "an hcp hollow (above an atom of the second layer)", "nearest_neighbours_A": "3 Cu at 2.36", "size_of_the_adatom's_moment_muB": 2.22}, "saddle of the easiest hop": {"place": "0.3 Å from an fcc hollow (above no atom of the second layer)", "nearest_neighbours_A": "2 Cu at 2.38, 1 Cu at 2.49", "size_of_the_adatom's_moment_muB": 2.5}}, "RPBE": {"lowest site": {"place": "a bridge", "nearest_neighbours_A": "2 Cu at 2.40, 1 Cu at 2.64, 1 Cu at 2.73", "size_of_the_adatom's_moment_muB": 2.17}, "saddle of the easiest hop": {"place": "0.2 Å from an fcc hollow (above no atom of the second layer)", "nearest_neighbours_A": "2 Cu at 2.42, 1 Cu at 2.51", "size_of_the_adatom's_moment_muB": 2.25}}}, "clean_surface": {"work_function_eV": {"PBEsol": 4.66, "r²SCAN+rVV10": 4.6, "RPBE": 4.34}, "top_layer's_d_band_centre_from_the_Fermi_level_eV": {"PBEsol": {"Cu": -2.29}}, "largest_Hirshfeld_moment_of_an_atom_muB": {"PBEsol": 0.0, "r²SCAN+rVV10": 0.44, "RPBE": 0.0}}, "free_atom": {"moment_muB": {"PBEsol": 4.0, "r²SCAN+rVV10": 4.0, "RPBE": 4.0}}, "notes_on_the_results": {"doubts": ["The search in RPBE ended with a site or path that DFT hadn't converged and that might change a barrier.", "In RPBE the routes are those of an earlier round of the search. The last round's corrected potential lost one of them, or put its site or top at a point that DFT hadn't converged, within 0.1 eV.", "The separate search in r²SCAN+rVV10 and RPBE gave a lower barrier for hopping in the easiest direction. Its saddle isn't quite PBEsol's, so the difference may be a missed path's, and not the functional's.", "For the lowest site, saddle of the hop, saddle of the exchange and end of the exchange, the program warned in r²SCAN+rVV10 that it couldn't confirm the electronic state as the lowest.", "For the clean slab, the program warned in RPBE that it couldn't rule out a lower magnetic state.", "The clean slab is magnetic in r²SCAN+rVV10 (up to 0.44 μB on an atom), but not in PBEsol and RPBE. That magnetism may be an error of the functional, which its values then carry."]}, "run_times": ["r²SCAN+rVV10 relaxation of a bulk metal in the DFT code (1 atoms): 9 s on 8 vCPUs (AMD EPYC).", "r²SCAN+rVV10 relaxation of a clean slab (80 atoms): 2,062 s on 16 vCPUs (Intel Xeon).", "PBEsol relaxation of a bulk metal in the DFT code (1 atoms): 8 s on 8 vCPUs (AMD EPYC).", "PBEsol relaxation of a clean slab, 2 runs (80 atoms): 46 to 319 s each on 16 vCPUs (AMD EPYC).", "search for sites and paths on the learned potential PET-MAD-S v1.6.0 (81 atoms): 407 s on 8 vCPUs (AMD EPYC).", "PBEsol single points that steer the search in the DFT code, 5 runs (81 atoms): 185 to 452 s each on 16 vCPUs (AMD EPYC, AMD EPYC 9755, Intel Xeon).", "search for sites and paths on the learned potential PET-MAD-S v1.6.0, corrected to the DFT points so far, 22 runs (81 atoms): 203 to 885 s each on 8 vCPUs (AMD EPYC, Intel Xeon).", "PBEsol points that settle a minimum, and its search for lower states, in the DFT code, 4 runs (81 atoms): 339 to 819 s each on 16 vCPUs (AMD EPYC, Intel Xeon).", "PBEsol points that settle a saddle, and its search for lower states, in the DFT code, 2 runs (81 atoms): 474 to 969 s each on 16 vCPUs (Intel Xeon).", "PBEsol single point of a clean slab, with the search for lower states, in the DFT code (80 atoms): 616 s on 16 vCPUs (Intel Xeon).", "PBEsol states of a free atom in the DFT code (1 atoms): 14 s on 8 vCPUs (AMD EPYC).", "r²SCAN+rVV10 single point of a clean slab, with the search for lower states, in the DFT code (80 atoms): 842 s on 16 vCPUs (Intel Xeon).", "r²SCAN+rVV10 states of a free atom in the DFT code (1 atoms): 40 s on 8 vCPUs (AMD EPYC).", "r²SCAN+rVV10 points that settle a minimum, and its search for lower states, in the DFT code, 2 runs (81 atoms): 1,879 to 4,730 s each on 16 vCPUs (Intel Xeon, Intel Xeon Platinum 8375C).", "r²SCAN+rVV10 points that settle a saddle, and its search for lower states, in the DFT code, 2 runs (81 atoms): 1,431 to 1,879 s each on 16 vCPUs (AMD EPYC, Intel Xeon 6975P-C).", "RPBE relaxation of a bulk metal in the DFT code (1 atoms): 8 s on 8 vCPUs (AMD EPYC).", "RPBE relaxation of a clean slab, 2 runs (80 atoms): 97 to 1,158 s each on 16 vCPUs (AMD EPYC, Intel Xeon).", "RPBE single point of a clean slab, with the search for lower states, in the DFT code (80 atoms): 799 s on 16 vCPUs (AMD EPYC).", "RPBE states of a free atom in the DFT code (1 atoms): 16 s on 8 vCPUs (AMD EPYC).", "RPBE points that settle a minimum, and its search for lower states, in the DFT code, 5 runs (81 atoms): 634 to 2,501 s each on 16 vCPUs (AMD EPYC, Intel Xeon, Intel Xeon 6975P-C).", "RPBE points that settle a saddle, and its search for lower states, in the DFT code, 5 runs (81 atoms): 617 to 1,908 s each on 16 vCPUs (AMD EPYC, Intel Xeon, Intel Xeon 6975P-C).", "RPBE single points that steer the search in the DFT code, 2 runs (81 atoms): 222 to 346 s each on 16 vCPUs (AMD EPYC, Intel Xeon 6975P-C).", "RPBE points that settle a minimum, and its search for lower states, in the DFT code (81 atoms): 55 s on one H100.", "RPBE points that settle a saddle, and its search for lower states, in the DFT code (81 atoms): 107 s on one H100.", "PBEsol points that settle a minimum, and its search for lower states, in the DFT code (81 atoms): 68 s on one H100.", "r²SCAN+rVV10 points that settle a minimum, and its search for lower states, in the DFT code, 3 runs (81 atoms): 70 to 95 s each on one H100.", "search for sites and paths on the learned potential PET-OMat-S v1.0.0, corrected to the DFT points so far (81 atoms): 356 s on 8 vCPUs (Intel Xeon).", "r²SCAN+rVV10 single points that steer the search in the DFT code, 3 runs (81 atoms): 27 to 44 s each on one H100."]}